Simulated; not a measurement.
{"formula": "He", "space_group": "Fm-3m", "property": "refractive index and optical absorption", "method": {"name": "r²SCAN+rVV10 by independent particles, moved to HSE06's gap, without excitons, local fields, phonons or spin–orbit coupling", "program": "our DFT code", "known_error": "In our tests on three crystals of molecules or rare-gas atoms the refractive index was 6 to 9% too high, partly because their relaxed cells are denser than the measured ones."}, "notes": ["The onsets rest on HSE06's gap, which is too narrow in such crystals, and leave out excitons, which lower a real edge and so take back much of that error, or reverse it. In our two tests, that gap lay 0.3 and 0.4 eV above the measured edge of absorption.", "The remaining notes are on the crystal's structure and ground state.", "In a crystal of molecules, the gap in r²SCAN+rVV10 was typically 35 to 45% narrower than by G₀W₀ in our tests."], "values": {"refractive_index_at_long_wavelengths": 1.02, "electronic_permittivity": 1.04, "refractive_index_at_589_nm": 1.02, "abbe_number": 210, "onset_of_direct_absorption_at_1_per_μm_eV": 17.65, "onset_above_band_gap_eV": 0.34, "onset_of_direct_absorption_at_10_per_μm_eV": 18.73, "direct_absorption_at_589_nm_per_μm": 0, "efficiency_of_an_ideal_solar_cell_0.5_μm_thick_by_direct_absorption_percent": 0.0}, "structure": {"cell": {"a": 6.428}, "sites": [["He", "4a", 0, 0, 0]], "relaxed_in": "r²SCAN+rVV10", "starting_structure": "a calculated one from the Materials Project"}, "ground_state": {"method": "r²SCAN+rVV10", "program": "our DFT code", "energy_above_hull_meV_per_atom": 0, "magnetic_order": "none"}, "notes_on_the_results": {"notes": ["Every transition is moved down by 0.90 eV, which makes the least direct gap 17.34 eV, as in HSE06. The band gap in HSE06 is 17.31 eV, and without phonons nothing is absorbed between the two.", "The transition across r²SCAN+rVV10's least direct gap, at Γ, is forbidden or nearly so: its Kane energy 2|p|²/m is under 0.01 eV. No transition at that point up to 3.0 eV higher has a mean Kane energy of 1 eV.", "Direct absorption that is under 1 per μm, but can still matter in a thick piece, begins at the least direct gap of 17.34 eV.", "The remaining notes are on the crystal's structure and ground state.", "Solid He's energy hardly depends on its volume, so the relaxed volume and density say little. In our tests in r²SCAN, with and without dispersion, hcp He ended at 50 to 62 Å³ per atom in our DFT code, and at 39 to 42 in VASP."]}, "run_times": {"this_property": ["Our DFT code, HSE06 single point with band energies (1 atom, 4×4×4 k-mesh, bands at 1 k-point): 6 s on 16 vCPUs (AMD EPYC).", "Our DFT code, r²SCAN+rVV10 single point with independent-particle optics (1 atom, 6×6×6 k-mesh, 27 bands, k·p interpolation between the k-points): 10 s on 4 vCPUs (AMD EPYC).", "Our DFT code, r²SCAN+rVV10 single point with independent-particle optics (1 atom, 6×6×6 k-mesh, 1 k-point for the optics, 19 empty bands): 5 s on 4 vCPUs (AMD EPYC).", "Together these used 2.6 vCPU-minutes."]}}